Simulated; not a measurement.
{"formula": "Hf3ZrAl2", "space_group": "Fmm2", "property": "electric field gradients and quadrupole couplings", "method": {"name": "r²SCAN", "program": "dft", "known_error": "In our tests on 74 crystals, 83 quadrupole couplings of various elements lay typically 10% from the measured ones, and within 25% four times in five, though small ones can be far off."}, "notes": ["The gradients are for atoms at rest. Vzz is the tensor's principal value of largest size. A coupling is the size of eQVzz/h, for the isotope's tabulated quadrupole moment Q (Stone, IAEA, INDC(NDS)-0833, 2021). A site's number counts its element's sites in the structure's order.", "Spin–orbit coupling is left out, which can move the gradients at and beside Hf. In our tests it moved some heavy elements' by next to nothing, and Bi's in Bi₂Se₃ by over half."], "caution": "Some of these results are doubtful; see the notes after them.", "structure": {"cell": {"a": 5.278, "b": 9.65, "c": 9.628}, "sites": [["Hf", "4a", 0, 0, 0], ["Hf", "8c", 0, 0.1526, 0.3509], ["Zr", "4a", 0, 0, 0.6989], ["Al", "8b", 0.25, 0.25, 0.1004]], "relaxed_in": "r²SCAN", "starting_structure": "a calculated one from the Open Quantum Materials Database"}, "values": {"sites": {"Hf1": {"Vzz_1e21_V_per_m2": 16.4, "asymmetry": 0.36, "isotope": "177Hf", "quadrupole_coupling_size_MHz": 1335, "highest_NQR_line_MHz": 282}, "Hf2": {"Vzz_1e21_V_per_m2": 11.9, "asymmetry": 0.78, "isotope": "177Hf", "quadrupole_coupling_size_MHz": 968, "highest_NQR_line_MHz": 194}, "Zr": {"Vzz_1e21_V_per_m2": 6.97, "asymmetry": 0.14, "isotope": "91Zr", "quadrupole_coupling_size_MHz": 29.7, "highest_NQR_line_MHz": 8.87}, "Al": {"Vzz_1e21_V_per_m2": 1.42, "asymmetry": 0.23, "Vzz_axis": "along a (towards a neighbouring Al)", "isotope": "27Al", "quadrupole_coupling_size_MHz": 5.03, "highest_NQR_line_MHz": 1.49}}}, "ground_state": {"method": "r²SCAN", "program": "dft", "energy_above_hull_meV_per_atom": 53, "magnetic_order": "none"}, "notes_on_the_results": {"notes": ["By Löwdin's projections, Al's p orbital along the axis of Vzz holds 0.75 electrons, and the two across it 0.94 each on average. These counts move charge from anions to cations, so they compare only between sites with like neighbours, and to about 0.03 electron. In our tests an imbalance of under 0.2 electron followed the gradient poorly.", "At Hf1, Hf2 and Zr, a coarser mesh of k-points may change the gradient by up to a quarter, or by 0.04 × 10²¹ V/m² where it is small."]}, "run_times": {"this_property": ["r²SCAN single point with electric field gradients (6 atoms, 16×16×16 k-mesh): 18 s on 16 vCPUs (AMD EPYC).", "r²SCAN single point with electric field gradients (6 atoms, 1,536 k-points): 33 s on 4 vCPUs (AMD EPYC).", "r²SCAN single point (6 atoms, 768 k-points): 24 s on 4 vCPUs (AMD EPYC).", "Together these used 8.6 vCPU-minutes."]}}